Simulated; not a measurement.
{"formula": "K2(OH)Br", "space_group": "P2_1/m", "property": "point defect", "of": {"defect": "Br vacancy"}, "method": {"name": "HSE06 supercell at one k-point, with the atoms held where r²SCAN left them after a search in PBEsol, and corrected for its size", "program": "VASP 6.6.1, with our DFT code for the band gap and the permittivities, and pydefect 0.10.1 for the correction", "known_error": "Seven anion vacancies' levels were 0.5 eV from measured ones on average."}, "notes": ["Charges from +1 to −1 were calculated, in a supercell of 50 atoms whose images lie 10.0 Å apart. There, at one mean-value k-point, away from Γ, VASP relaxed six defect structures with PBEsol, and then, with r²SCAN, the best at each charge that the defect held. A relaxation stops, often at its first step in the second functional, once it is predicted to gain under 4 meV more in the first or 8 meV in the second, and that gain is counted. One that runs out of steps may have up to 50 meV left. The size correction (after Kumagai and Oba) uses a static permittivity of 5.4 to 6.2 by axis.", "The remaining notes are on the crystal's structure and ground state.", "The gap in r²SCAN is typically 20 to 30% too narrow, by our tests."], "caution": "Some of these results are doubtful; see the notes after them.", "values": {"host_band_gap_eV": 5.17, "stable_charges": [1, 0], "transition_levels": [{"charges": "+1/0", "above_valence_band_eV": 4.09, "below_conduction_band_eV": 1.08}]}, "structure": {"cell": {"a": 6.71, "b": 4.248, "c": 8.47, "beta": 108.15}, "sites": [["K", "2e", 0.205, 0.25, 0.3818], ["K", "2e", 0.2098, 0.25, 0.966], ["O", "2e", 0.8135, 0.25, 0.8281], ["H", "2e", 0.6622, 0.25, 0.7887], ["Br", "2e", 0.6784, 0.25, 0.3]], "relaxed_in": "r²SCAN", "starting_structure": "a calculated one from the Materials Project"}, "ground_state": {"method": "r²SCAN", "program": "our DFT code", "energy_above_hull_meV_per_atom": 3, "magnetic_order": "none"}, "notes_on_the_results": {"notes": ["VASP then ran HSE06 on three of the defect's structures and on the perfect cell, with the atoms held. Those are the states that were stable in r²SCAN or might become so, and the hybrid hasn't tested any other charge. The valence-band top is the perfect cell's highest level, moved by r²SCAN's step from its k-point to the true top, and the gap of 5.2 eV is HSE06's by our DFT code.", "As the Fermi level rises through the gap, the defect's charge goes from +1 to 0. (+1/0) lies 4.09 eV above the valence-band top and 1.08 eV below the conduction-band bottom. No negative state was found to be stable in the gap (though the crossing (0/−1) lies only 0.05 eV inside the conduction band).", "Counting from the valence-band top, the study from r²SCAN's energies, in the same gap, has (+1/0) at 3.95 eV.", "At a charge of +1, its 2 nearest H (at first 3.04 Å away) move about 0.1 Å outwards, and its 7 nearest K (at first 3.33 to 3.51 Å away) move by 0.1 to 0.3 Å outwards. At a charge of 0, with one unpaired electron and 71% of the atoms' spin on seven K, its 2 nearest H (at first 3.04 Å away) move by under 0.05 Å on average, and its 7 nearest K (at first 3.33 to 3.51 Å away) move by under 0.05 Å on average.", "HSE06 often makes so wide a gap too narrow, by a few tenths of an eV or, in the widest, by over 2 eV, so levels may lie further from one edge or both than is given, and one just inside the true gap may be missed."]}, "run_times": {"this_property": ["Our DFT code, r²SCAN single point (10 atoms, 36 k-points): 10 s on 4 vCPUs (Intel Xeon).", "Our DFT code, HSE06 single point with band energies (10 atoms, 30 k-points, bands at 3 k-points): 43 s on 16 vCPUs (Intel Xeon).", "Our DFT code, r²SCAN single point with band energies (10 atoms, 96 k-points, bands at 4 k-points): 13 s on 4 vCPUs (Intel Xeon).", "Our DFT code, r²SCAN DFPT Γ-point phonons, permittivity and Born charges with their ground state (10 atoms, 36 k-points, further k-points of its own for the field's response): 19 s on 16 vCPUs (AMD EPYC).", "pydefect, finite-size charge corrections, 7 runs: 2 to 4 s each on 4 vCPUs, summing to 17 s.", "Its runs, timed or not, include those on the perfect crystal, and the semilocal search for the defect's structures."]}}